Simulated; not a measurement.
{"material": "amorphous Nb₂Ti₂O₉ on InGaAs₂", "family": "amorphous insulators on silicon, germanium and other cubic channels", "design": {"channel": "InGaAs2", "host": "Ti", "guest": "Nb", "share": 0.5, "nitrogen": 0}, "what": "one periodic stack of amorphous Nb₂Ti₂O₉ and InGaAs₂(001), with two interfaces", "formula": "Ga24In24Nb22Ti22As40O111", "method": "A stack is periodic, with two abrupt interfaces on InGaAs₂(001), and has no native oxide, interlayer, hydrogen or fixed charge. Both of the channel's faces end in Ga and In. The insulator has just enough extra anions to take the electrons of the faces' cut bonds. The channel is an unstrained, ordered cell of eight atoms, and not a random alloy. The insulator was melted and quenched between the faces by the learned potential PET-MAD, with every mass set to 25 u, under restraints that keep the channel whole, its back bonds free of anions, the anions apart and the film unpolarised. Then r²SCAN relaxed it for up to about eight steps at one k-point, with the channel's inner planes held, and lined up the two sides by the potentials at their atoms. The insulator's edges are medians over 6 cells of the glass alone, which PET-MAD quenched and r²SCAN relaxed. They are from PBE0 with 1/ε∞ of exact exchange, in one snapshot of PET-MAD's zero-point and 300 K vibrations. The channel's edges are HSE06's at r²SCAN's lattice, with the valence edge raised as spin–orbit coupling raises r²SCAN's. The code is our DFT code, but for the channel's lattice and spin–orbit shift and the glass's ε∞, which are VASP's.", "check_against_measurements": {"summary": "This method failed its check, against internal photoemission from one group on 12 channels and photoemission from seven groups on silicon. Between channels, a change in the insulator's conduction edge over the channel's valence edge was 0.68 eV off (root mean square), where 0.5 was allowed and predicting no change gives 0.70. A change of insulator was 0.69 eV off for electrons, against 0.64, and 0.87 for holes, against 0.92. Without silica, both were about twice as far off as predicting no change. Against internal photoemission, the conduction edges of insulators other than silica lay 0.5 eV too low on silicon, on average, and 0.5 eV too high on germanium. Barriers for holes were 0.7 eV too high on average, and Al₂O₃'s and HfO₂'s on silicon 0.9 to 2.3 eV too high. Nine of the alloy channels weren't compared, SiGe among them. The channel's gap, which the barrier for electrons subtracts, is unchecked, as are the density, the permittivity and the bonds.", "properties": {}}, "caveats": ["The potential feels no long-range field, and it sets where the ions near the interface end up, and so the interface's dipole. Melting eight pairs again in r²SCAN moved their mean barriers by up to 0.7 eV, and the standard errors leave that out.", "A stack has a gap if r²SCAN gives it over 0.3 eV at its one k-point. The others are averaged in, and the mean is unsound if they are the majority.", "By our own rule, a cell is partly crystallised if its cations' strongest Bragg peak is over half a perfect crystal's. Glassy ones have 0.15 to 0.4 of it, and some lie between.", "The hybrid's gaps of these glasses can miss those of real films by about 2 eV either way. Silica's is 9.9 eV against a measured 8.9 (Afanas'ev and Stesmans, 2000)."], "this_stack": {"electron_barrier_ev": 1.57, "hole_barrier_ev": 3.071, "r2scan_gap_at_one_k_point_ev": 1.444}, "mean_of_all_stacks": {"electron_barrier_ev": 1.49, "hole_barrier_ev": 3.151, "percent_with_a_gap": 100.0}, "partly_crystallised": false, "strongest_bragg_peak_of_the_cations": 0.285, "mean_atom_of_the_channel_faces": {"bonds_to_insulator_anions": 2.375, "bonds_to_insulator_cations": 0.188, "bonds_along_the_face": 0.0, "share_with_under_four_bonds": 0.062}, "largest_force_left_ev_angstrom": 0.348, "quench_ps": 14.1, "structure_from_learned_potential": {"lattice_angstrom": [[11.782, 0.0, 0.0], [0.0, 11.782, 0.0], [0.0, 0.0, 35.952]], "sites_fractional": [["Ga", 0.0548, 0.9759, 0.4175], ["In", 0.2135, 0.2408, 0.3999], ["Ga", 0.0046, 0.5174, 0.4053], ["In", 0.2312, 0.7091, 0.4208], ["Ga", 0.4934, 0.0168, 0.403], ["In", 0.7404, 0.2228, 0.4088], ["Ga", 0.4928, 0.4672, 0.4023], ["In", 0.7683, 0.8287, 0.4186], ["As", 0.0992, 0.384, 0.3621], ["As", 0.3692, 0.1296, 0.3637], ["As", 0.1293, 0.8503, 0.3705], ["As", 0.3879, 0.625, 0.3731], ["As", 0.6246, 0.3623, 0.365], ["As", 0.897, 0.1143, 0.3711], ["As", 0.617, 0.8877, 0.3682], ["As", 0.8726, 0.6489, 0.3749], ["Ga", 0.9885, 0.2448, 0.3267], ["In", 0.2435, 0.9902, 0.3266], ["Ga", 0.9961, 0.7468, 0.3288], ["In", 0.2547, 0.505, 0.328], ["Ga", 0.4985, 0.2488, 0.3257], ["In", 0.7558, 0.009, 0.3272], ["Ga", 0.5016, 0.7495, 0.3294], ["In", 0.7555, 0.5077, 0.3294], ["As", 0.1151, 0.125, 0.2867], ["As", 0.385, 0.375, 0.2867], ["As", 0.1151, 0.625, 0.2867], ["As", 0.385, 0.875, 0.2867], ["As", 0.6151, 0.125, 0.2867], ["As", 0.885, 0.375, 0.2867], ["As", 0.6151, 0.625, 0.2867], ["As", 0.885, 0.875, 0.2867], ["Ga", 0.0, 0.0, 0.2458], ["In", 0.25, 0.25, 0.2458], ["Ga", 0.0, 0.5, 0.2458], ["In", 0.25, 0.75, 0.2458], ["Ga", 0.5, 0.0, 0.2458], ["In", 0.75, 0.25, 0.2458], ["Ga", 0.5, 0.5, 0.2458], ["In", 0.75, 0.75, 0.2458], ["As", 0.1151, 0.375, 0.2048], ["As", 0.385, 0.125, 0.2048], ["As", 0.1151, 0.875, 0.2048], ["As", 0.385, 0.625, 0.2048], ["As", 0.6151, 0.375, 0.2048], ["As", 0.885, 0.125, 0.2048], ["As", 0.6151, 0.875, 0.2048], ["As", 0.885, 0.625, 0.2048], ["Ga", 0.0, 0.25, 0.1639], ["In", 0.25, 0.0, 0.1639], ["Ga", 0.0, 0.75, 0.1639], ["In", 0.25, 0.5, 0.1639], ["Ga", 0.5, 0.25, 0.1639], ["In", 0.75, 0.0, 0.1639], ["Ga", 0.5, 0.75, 0.1639], ["In", 0.75, 0.5, 0.1639], ["As", 0.1151, 0.125, 0.1229], ["As", 0.385, 0.375, 0.1229], ["As", 0.1151, 0.625, 0.1229], ["As", 0.385, 0.875, 0.1229], ["As", 0.6151, 0.125, 0.1229], ["As", 0.885, 0.375, 0.1229], ["As", 0.6151, 0.625, 0.1229], ["As", 0.885, 0.875, 0.1229], ["Ga", 0.9994, 0.0054, 0.0807], ["In", 0.2398, 0.258, 0.0804], ["Ga", 0.9941, 0.5065, 0.0815], ["In", 0.2434, 0.7566, 0.0828], ["Ga", 0.5002, 0.0029, 0.0843], ["In", 0.7506, 0.2478, 0.0805], ["Ga", 0.5012, 0.4974, 0.0844], ["In", 0.7536, 0.7463, 0.0807], ["As", 0.1065, 0.3921, 0.0393], ["As", 0.38, 0.1181, 0.043], ["As", 0.1303, 0.8963, 0.0407], ["As", 0.3773, 0.6187, 0.0473], ["As", 0.6253, 0.392, 0.0425], ["As", 0.8857, 0.1281, 0.0363], ["As", 0.616, 0.8835, 0.044], ["As", 0.8834, 0.6237, 0.036], ["Ga", 0.9608, 0.3012, 0.9984], ["In", 0.2787, 0.9962, 0.99], ["Ga", 0.0195, 0.7575, 0.0058], ["In", 0.2471, 0.5211, 0.9975], ["Ga", 0.4975, 0.2594, 0.0148], ["In", 0.7825, 0.9601, 0.0014], ["Ga", 0.4876, 0.7558, 0.0118], ["In", 0.739, 0.5114, 0.9865], ["O", 0.6458, 0.7865, 0.5241], ["O", 0.1274, 0.5679, 0.4347], ["O", 0.569, 0.8983, 0.8582], ["O", 0.2589, 0.3985, 0.9568], ["O", 0.0457, 0.917, 0.7536], ["O", 0.4134, 0.9486, 0.4415], ["Ti", 0.1194, 0.5853, 0.5689], ["O", 0.2726, 0.7089, 0.4765], ["O", 0.266, 0.6111, 0.556], ["O", 0.5901, 0.6503, 0.5791], ["O", 0.5402, 0.9714, 0.5651], ["O", 0.9781, 0.8247, 0.6964], ["O", 0.1616, 0.3543, 0.6709], ["O", 0.1816, 0.9357, 0.4511], ["O", 0.2775, 0.2789, 0.8263], ["O", 0.8443, 0.3756, 0.9795], ["O", 0.4502, 0.437, 0.7236], ["Ti", 0.8768, 0.9733, 0.4874], ["O", 0.8053, 0.9433, 0.7451], ["O", 0.6325, 0.2687, 0.9094], ["O", 0.175, 0.3108, 0.4552], ["O", 0.4816, 0.3121, 0.4896], ["O", 0.94, 0.3961, 0.6391], ["O", 0.3393, 0.9283, 0.521], ["O", 0.5924, 0.5869, 0.7081], ["O", 0.059, 0.2534, 0.9614], ["Ti", 0.7351, 0.9092, 0.838], ["O", 0.7975, 0.5463, 0.5857], ["O", 0.1484, 0.6804, 0.978], ["O", 0.8119, 0.628, 0.6662], ["Ti", 0.018, 0.9432, 0.8564], ["Nb", 0.0556, 0.687, 0.8107], ["Nb", 0.1964, 0.2643, 0.9382], ["Nb", 0.6117, 0.6128, 0.4778], ["O", 0.4753, 0.623, 0.5044], ["O", 0.1738, 0.0986, 0.5063], ["O", 0.8868, 0.9454, 0.8324], ["O", 0.7132, 0.59, 0.932], ["O", 0.0831, 0.7419, 0.5634], ["Ti", 0.6077, 0.1171, 0.8931], ["Nb", 0.3883, 0.9367, 0.5708], ["Ti", 0.7711, 0.6533, 0.7878], ["O", 0.7896, 0.6969, 0.7388], ["O", 0.0865, 0.0812, 0.8518], ["Nb", 0.3034, 0.7566, 0.8466], ["O", 0.8629, 0.4676, 0.8808], ["O", 0.5026, 0.1302, 0.8531], ["O", 0.9142, 0.6932, 0.9226], ["O", 0.0866, 0.654, 0.7598], ["O", 0.2958, 0.2539, 0.7314], ["O", 0.7233, 0.0355, 0.8802], ["O", 0.3944, 0.6706, 0.7482], ["O", 0.9322, 0.1167, 0.4831], ["O", 0.3491, 0.9039, 0.8403], ["O", 0.9215, 0.753, 0.7887], ["Nb", 0.2659, 0.1265, 0.7615], ["Ti", 0.5335, 0.6186, 0.9418], ["O", 0.4719, 0.2628, 0.9657], ["O", 0.2166, 0.7732, 0.7098], ["Ti", 0.5755, 0.1943, 0.4718], ["O", 0.5766, 0.1344, 0.4233], ["O", 0.237, 0.5202, 0.7214], ["O", 0.5778, 0.5003, 0.4446], ["O", 0.0365, 0.9666, 0.5883], ["O", 0.7348, 0.5808, 0.511], ["O", 0.1339, 0.1618, 0.7853], ["O", 0.0478, 0.3209, 0.5091], ["O", 0.6406, 0.4145, 0.6532], ["Ti", 0.3212, 0.6077, 0.5082], ["Nb", 0.1212, 0.2311, 0.8374], ["O", 0.4276, 0.5088, 0.7999], ["Ti", 0.0831, 0.344, 0.627], ["O", 0.4522, 0.5872, 0.6417], ["O", 0.0132, 0.6123, 0.6145], ["O", 0.8385, 0.7728, 0.5702], ["O", 0.9752, 0.9256, 0.9041], ["O", 0.5446, 0.0172, 0.9241], ["O", 0.2068, 0.8961, 0.9471], ["O", 0.3783, 0.3727, 0.4218], ["O", 0.6519, 0.0093, 0.8043], ["O", 0.9724, 0.8829, 0.5121], ["O", 0.0956, 0.1933, 0.6144], ["Ti", 0.1357, 0.0457, 0.6158], ["Nb", 0.6392, 0.9495, 0.7485], ["Nb", 0.0914, 0.4521, 0.48], ["O", 0.7168, 0.789, 0.8085], ["O", 0.7332, 0.9057, 0.9486], ["Nb", 0.5147, 0.3581, 0.9258], ["O", 0.9194, 0.8507, 0.9798], ["O", 0.34, 0.1593, 0.4618], ["O", 0.729, 0.931, 0.4712], ["Nb", 0.1181, 0.8965, 0.7071], ["O", 0.3763, 0.6256, 0.9558], ["O", 0.9192, 0.9209, 0.4379], ["O", 0.0927, 0.1288, 0.4283], ["O", 0.2655, 0.134, 0.9537], ["Ti", 0.8734, 0.8386, 0.9283], ["O", 0.5036, 0.5115, 0.8963], ["Ti", 0.6212, 0.8827, 0.9104], ["O", 0.6209, 0.7487, 0.6478], ["O", 0.2536, 0.7247, 0.8961], ["O", 0.3751, 0.8334, 0.9842], ["O", 0.9994, 0.3243, 0.8289], ["O", 0.1489, 0.2727, 0.8879], ["O", 0.107, 0.8165, 0.8419], ["O", 0.7869, 0.9978, 0.5352], ["Ti", 0.3464, 0.3282, 0.4679], ["O", 0.9635, 0.4404, 0.4494], ["O", 0.1289, 0.9867, 0.662], ["O", 0.2384, 0.6968, 0.8029], ["Ti", 0.9103, 0.8363, 0.7439], ["Nb", 0.2641, 0.7532, 0.9484], ["O", 0.237, 0.0106, 0.7299], ["O", 0.5347, 0.7623, 0.9203], ["Ti", 0.4173, 0.2667, 0.8479], ["Nb", 0.5199, 0.4726, 0.6724], ["Nb", 0.8073, 0.6144, 0.8892], ["O", 0.4939, 0.8971, 0.7762], ["O", 0.5275, 0.3717, 0.8414], ["Nb", 0.6497, 0.9463, 0.5208], ["O", 0.1313, 0.4393, 0.5916], ["O", 0.5603, 0.0668, 0.4999], ["Nb", 0.2892, 0.383, 0.7009], ["Nb", 0.3031, 0.0039, 0.4739], ["O", 0.6203, 0.5855, 0.7876], ["O", 0.9156, 0.6478, 0.8471], ["O", 0.2863, 0.0293, 0.5961], ["O", 0.5907, 0.6654, 0.9871], ["O", 0.6255, 0.826, 0.7144], ["Ti", 0.49, 0.5577, 0.7569], ["O", 0.0674, 0.5472, 0.521], ["O", 0.6519, 0.7236, 0.4464], ["Ti", 0.2373, 0.6597, 0.7446], ["O", 0.5945, 0.0673, 0.7249], ["O", 0.5662, 0.4619, 0.9618], ["O", 0.7128, 0.2479, 0.4656], ["Nb", 0.0758, 0.1855, 0.4814], ["O", 0.3849, 0.2964, 0.8962], ["Nb", 0.7303, 0.665, 0.5565], ["Ti", 0.938, 0.4767, 0.8348], ["Nb", 0.8841, 0.5448, 0.63], ["O", 0.6781, 0.5974, 0.855], ["O", 0.2752, 0.4643, 0.49], ["Ti", 0.5113, 0.7067, 0.6186], ["Ti", 0.9794, 0.8463, 0.5613], ["Nb", 0.5328, 0.5383, 0.8407], ["O", 0.3987, 0.8055, 0.5979], ["O", 0.8496, 0.5134, 0.796], ["O", 0.4368, 0.6751, 0.8475], ["O", 0.0823, 0.5386, 0.8276], ["O", 0.3856, 0.0943, 0.794], ["O", 0.3886, 0.3738, 0.6607], ["Nb", 0.4882, 0.9786, 0.8188], ["O", 0.7591, 0.8086, 0.8865], ["Ti", 0.688, 0.6999, 0.6947]]}, "structure_after_r2scan": {"lattice_angstrom": [[11.782, 0.0, 0.0], [0.0, 11.782, 0.0], [0.0, 0.0, 35.952]], "sites_fractional": [["Ga", 0.0645, 0.97, 0.4187], ["In", 0.2212, 0.2402, 0.4], ["Ga", 0.0108, 0.5153, 0.4053], ["In", 0.2341, 0.7117, 0.4223], ["Ga", 0.4997, 0.016, 0.4029], ["In", 0.7443, 0.2234, 0.4078], ["Ga", 0.4944, 0.4652, 0.4016], ["In", 0.7752, 0.8281, 0.4192], ["As", 0.1027, 0.3811, 0.3622], ["As", 0.3745, 0.1283, 0.364], ["As", 0.1329, 0.8474, 0.3702], ["As", 0.3899, 0.6263, 0.3741], ["As", 0.6267, 0.3609, 0.3645], ["As", 0.9005, 0.1143, 0.3715], ["As", 0.6215, 0.885, 0.3686], ["As", 0.8769, 0.6478, 0.3758], ["Ga", 0.9895, 0.2446, 0.3266], ["In", 0.245, 0.9912, 0.327], ["Ga", 0.9969, 0.7469, 0.3287], ["In", 0.2563, 0.5066, 0.3286], ["Ga", 0.4996, 0.2488, 0.3252], ["In", 0.7571, 0.0098, 0.3276], ["Ga", 0.5025, 0.7496, 0.3296], ["In", 0.7568, 0.5088, 0.3297], ["As", 0.1151, 0.125, 0.2867], ["As", 0.385, 0.375, 0.2867], ["As", 0.1151, 0.625, 0.2867], ["As", 0.385, 0.875, 0.2867], ["As", 0.6151, 0.125, 0.2867], ["As", 0.885, 0.375, 0.2867], ["As", 0.6151, 0.625, 0.2867], ["As", 0.885, 0.875, 0.2867], ["Ga", 0.0, 0.0, 0.2458], ["In", 0.25, 0.25, 0.2458], ["Ga", 0.0, 0.5, 0.2458], ["In", 0.25, 0.75, 0.2458], ["Ga", 0.5, 0.0, 0.2458], ["In", 0.75, 0.25, 0.2458], ["Ga", 0.5, 0.5, 0.2458], ["In", 0.75, 0.75, 0.2458], ["As", 0.1151, 0.375, 0.2048], ["As", 0.385, 0.125, 0.2048], ["As", 0.1151, 0.875, 0.2048], ["As", 0.385, 0.625, 0.2048], ["As", 0.6151, 0.375, 0.2048], ["As", 0.885, 0.125, 0.2048], ["As", 0.6151, 0.875, 0.2048], ["As", 0.885, 0.625, 0.2048], ["Ga", 0.0, 0.25, 0.1639], ["In", 0.25, 0.0, 0.1639], ["Ga", 0.0, 0.75, 0.1639], ["In", 0.25, 0.5, 0.1639], ["Ga", 0.5, 0.25, 0.1639], ["In", 0.75, 0.0, 0.1639], ["Ga", 0.5, 0.75, 0.1639], ["In", 0.75, 0.5, 0.1639], ["As", 0.1151, 0.125, 0.1229], ["As", 0.385, 0.375, 0.1229], ["As", 0.1151, 0.625, 0.1229], ["As", 0.385, 0.875, 0.1229], ["As", 0.6151, 0.125, 0.1229], ["As", 0.885, 0.375, 0.1229], ["As", 0.6151, 0.625, 0.1229], ["As", 0.885, 0.875, 0.1229], ["Ga", 0.0005, 0.0023, 0.0807], ["In", 0.2413, 0.2565, 0.0812], ["Ga", 0.9965, 0.5048, 0.0809], ["In", 0.2468, 0.7522, 0.083], ["Ga", 0.504, 0.998, 0.0847], ["In", 0.7568, 0.2422, 0.0801], ["Ga", 0.5041, 0.4959, 0.0844], ["In", 0.7546, 0.7443, 0.0803], ["As", 0.1155, 0.3915, 0.0388], ["As", 0.3765, 0.1105, 0.0455], ["As", 0.1288, 0.8884, 0.0413], ["As", 0.3795, 0.6137, 0.0471], ["As", 0.6298, 0.3886, 0.043], ["As", 0.8914, 0.1213, 0.0344], ["As", 0.6186, 0.8808, 0.0422], ["As", 0.8817, 0.6165, 0.0355], ["Ga", 0.9725, 0.2971, 0.9984], ["In", 0.2791, 0.9862, 0.9927], ["Ga", 0.0243, 0.7448, 0.0058], ["In", 0.2655, 0.5071, 0.9944], ["Ga", 0.503, 0.2472, 0.0203], ["In", 0.7899, 0.9469, 0.9992], ["Ga", 0.489, 0.7502, 0.0113], ["In", 0.7412, 0.4954, 0.985], ["O", 0.6586, 0.7828, 0.5258], ["O", 0.1334, 0.5665, 0.4346], ["O", 0.5804, 0.8799, 0.8555], ["O", 0.3071, 0.3751, 0.9561], ["O", 0.0765, 0.9106, 0.7554], ["O", 0.4195, 0.9474, 0.4413], ["Ti", 0.1305, 0.5778, 0.5686], ["O", 0.2768, 0.7038, 0.4779], ["O", 0.2785, 0.6035, 0.5566], ["O", 0.6059, 0.6393, 0.5782], ["O", 0.5522, 0.9692, 0.5659], ["O", 0.006, 0.8454, 0.6948], ["O", 0.2014, 0.3529, 0.6681], ["O", 0.1898, 0.9253, 0.4518], ["O", 0.2718, 0.268, 0.8265], ["O", 0.8505, 0.3623, 0.9791], ["O", 0.4921, 0.4372, 0.7207], ["Ti", 0.8924, 0.9646, 0.4892], ["O", 0.8301, 0.9497, 0.7463], ["O", 0.6183, 0.2587, 0.9113], ["O", 0.1813, 0.3074, 0.4548], ["O", 0.4903, 0.3081, 0.4889], ["O", 0.9607, 0.3878, 0.6409], ["O", 0.3536, 0.9272, 0.5206], ["O", 0.6195, 0.5955, 0.7016], ["O", 0.0848, 0.2671, 0.9631], ["Ti", 0.7482, 0.8952, 0.8376], ["O", 0.8085, 0.5321, 0.5822], ["O", 0.1493, 0.6677, 0.9781], ["O", 0.8314, 0.6331, 0.6616], ["Ti", 0.0292, 0.9253, 0.8557], ["Nb", 0.0836, 0.6739, 0.8019], ["Nb", 0.2162, 0.2521, 0.9367], ["Nb", 0.6172, 0.6105, 0.4764], ["O", 0.4832, 0.6202, 0.5042], ["O", 0.1814, 0.0941, 0.5062], ["O", 0.8998, 0.9328, 0.8318], ["O", 0.7051, 0.5643, 0.9299], ["O", 0.1009, 0.7367, 0.5656], ["Ti", 0.6186, 0.1031, 0.8958], ["Nb", 0.4021, 0.9317, 0.5705], ["Ti", 0.8035, 0.6527, 0.7819], ["O", 0.8253, 0.711, 0.7326], ["O", 0.0908, 0.0667, 0.8526], ["Nb", 0.3016, 0.7577, 0.8462], ["O", 0.8559, 0.4525, 0.8756], ["O", 0.5207, 0.1111, 0.855], ["O", 0.907, 0.6654, 0.9215], ["O", 0.118, 0.6283, 0.7537], ["O", 0.3141, 0.2677, 0.7356], ["O", 0.7327, 0.0205, 0.8813], ["O", 0.4266, 0.6716, 0.7464], ["O", 0.9403, 0.1099, 0.4842], ["O", 0.3639, 0.8973, 0.839], ["O", 0.9518, 0.7497, 0.7852], ["Nb", 0.2786, 0.1403, 0.766], ["Ti", 0.5304, 0.6011, 0.9433], ["O", 0.4885, 0.2275, 0.971], ["O", 0.2446, 0.7811, 0.7095], ["Ti", 0.5882, 0.1927, 0.472], ["O", 0.5861, 0.131, 0.4238], ["O", 0.2815, 0.5246, 0.7141], ["O", 0.5819, 0.498, 0.4435], ["O", 0.0501, 0.9576, 0.592], ["O", 0.7444, 0.5775, 0.5079], ["O", 0.1371, 0.1534, 0.7853], ["O", 0.0558, 0.3173, 0.5087], ["O", 0.6901, 0.4353, 0.6484], ["Ti", 0.3292, 0.6016, 0.5085], ["Nb", 0.1186, 0.2204, 0.8384], ["O", 0.4704, 0.5077, 0.7968], ["Ti", 0.1044, 0.3411, 0.6276], ["O", 0.4754, 0.5805, 0.641], ["O", 0.0145, 0.5949, 0.6111], ["O", 0.8554, 0.7611, 0.5689], ["O", 0.9853, 0.896, 0.9026], ["O", 0.5516, 0.9962, 0.9238], ["O", 0.1969, 0.8873, 0.9511], ["O", 0.3824, 0.367, 0.4211], ["O", 0.6693, 0.0024, 0.8052], ["O", 0.993, 0.8792, 0.5142], ["O", 0.1121, 0.1915, 0.6139], ["Ti", 0.1521, 0.044, 0.6163], ["Nb", 0.6614, 0.9547, 0.7482], ["Nb", 0.1001, 0.4483, 0.4791], ["O", 0.7382, 0.7835, 0.8047], ["O", 0.7388, 0.8814, 0.9472], ["Nb", 0.4944, 0.3323, 0.9321], ["O", 0.9243, 0.8342, 0.9779], ["O", 0.3458, 0.1559, 0.4618], ["O", 0.7431, 0.9239, 0.4729], ["Nb", 0.1485, 0.9071, 0.7089], ["O", 0.3728, 0.6166, 0.9564], ["O", 0.9304, 0.9128, 0.4394], ["O", 0.1024, 0.1232, 0.429], ["O", 0.2664, 0.117, 0.9532], ["Ti", 0.8778, 0.8145, 0.927], ["O", 0.4807, 0.4854, 0.8994], ["Ti", 0.6255, 0.8628, 0.9089], ["O", 0.6376, 0.7567, 0.6441], ["O", 0.255, 0.733, 0.8964], ["O", 0.3775, 0.8278, 0.9831], ["O", 0.0047, 0.321, 0.8279], ["O", 0.1471, 0.2604, 0.8884], ["O", 0.1236, 0.8015, 0.8387], ["O", 0.8035, 0.9886, 0.5372], ["Ti", 0.3547, 0.3224, 0.4677], ["O", 0.9709, 0.4375, 0.4494], ["O", 0.1583, 0.9996, 0.6642], ["O", 0.2567, 0.6995, 0.7973], ["Ti", 0.9325, 0.8422, 0.741], ["Nb", 0.2611, 0.7488, 0.9492], ["O", 0.2605, 0.0247, 0.7335], ["O", 0.5401, 0.7414, 0.9182], ["Ti", 0.4126, 0.2342, 0.8478], ["Nb", 0.5586, 0.4706, 0.6687], ["Nb", 0.8004, 0.5963, 0.8866], ["O", 0.5065, 0.9121, 0.7723], ["O", 0.5041, 0.3495, 0.8421], ["Nb", 0.6653, 0.9431, 0.5221], ["O", 0.1498, 0.4323, 0.5911], ["O", 0.5799, 0.0662, 0.5009], ["Nb", 0.3278, 0.3809, 0.6985], ["Nb", 0.3095, 0.9999, 0.474], ["O", 0.6688, 0.5904, 0.7728], ["O", 0.896, 0.6356, 0.8435], ["O", 0.3005, 0.0238, 0.5962], ["O", 0.5889, 0.6545, 0.9866], ["O", 0.6519, 0.8355, 0.7123], ["Ti", 0.5286, 0.5594, 0.7531], ["O", 0.0791, 0.543, 0.5209], ["O", 0.6534, 0.7247, 0.4457], ["Ti", 0.2727, 0.6602, 0.7407], ["O", 0.6251, 0.0777, 0.7262], ["O", 0.5521, 0.446, 0.964], ["O", 0.7229, 0.2508, 0.465], ["Nb", 0.0829, 0.1815, 0.4814], ["O", 0.3769, 0.2567, 0.8976], ["Nb", 0.7452, 0.6558, 0.5544], ["Ti", 0.9435, 0.4747, 0.8314], ["Nb", 0.8871, 0.528, 0.6282], ["O", 0.6581, 0.5721, 0.8535], ["O", 0.2841, 0.459, 0.4897], ["Ti", 0.5286, 0.7022, 0.6165], ["Ti", 0.9955, 0.839, 0.5631], ["Nb", 0.5145, 0.5183, 0.8479], ["O", 0.4126, 0.7974, 0.5964], ["O", 0.8848, 0.5102, 0.7874], ["O", 0.4204, 0.6563, 0.8498], ["O", 0.0904, 0.5403, 0.8294], ["O", 0.3965, 0.1045, 0.8011], ["O", 0.4354, 0.3586, 0.6604], ["Nb", 0.5047, 0.9742, 0.8187], ["O", 0.7626, 0.7891, 0.8846], ["Ti", 0.7133, 0.7109, 0.6899]]}, "definitions": "The barrier for holes is the channel's valence edge less the insulator's, and that for electrons is the insulator's conduction edge less the channel's. By our own rule, the glass's valence edge passes over one filled level for every 20 anions, which in oxides usually puts it 0.2 to 0.7 eV under the highest, and with nitrogen can put it further. Its conduction edge passes over up to as many empty levels that are spread over fewer than ten atoms.", "run_times": ["r²SCAN and HSE06 on the channel's crystal in our DFT code (8 atoms): 279 s on 16 vCPUs (AMD EPYC).", "melt, quench and vibrations of the glass with PET-MAD, 6 runs (104 atoms): 1,582 to 1,771 s each on 4 vCPUs (AMD EPYC).", "r²SCAN relaxation of the glass in our DFT code, 6 runs (104 atoms): 267 to 966 s each on 16 vCPUs (AMD EPYC, Intel Xeon).", "levels of the glass in our DFT code, once with HSE06 and twice with dielectric-dependent PBE0, 6 runs (104 atoms): 393 to 732 s each on 16 vCPUs (AMD EPYC, Intel Xeon).", "melt and quench of the insulator on the channel with PET-MAD, 10 runs (243 atoms): 1,373 to 2,457 s each on 16 vCPUs (AMD EPYC).", "r²SCAN relaxation of the stack in our DFT code, 10 runs (243 atoms): 289 to 676 s each on 16 vCPUs (AMD EPYC, Intel Xeon)."]}